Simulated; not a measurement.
{"formula": "Ag3IrI2Cl6", "space_group": "C2/m", "property": "Bader charges", "method": {"name": "r²SCAN+rVV10, with Bader's analysis of the density", "program": "our DFT code", "known_error": "In our tests on over 100 crystals, our DFT code's and VASP's mean charges of an element differed by 0.01 e in the median, and by about 0.3 e at most, in perchlorates, where our DFT code's match a calculation with all the electrons."}, "notes": ["A Bader charge is not an oxidation state: in a salt it's usually smaller, and in an alloy it also counts how the atoms share the space.", "Our own script averages the atoms' charges, and gives any maximum of the density on a bond between two like atoms of a non-metal or metalloid to those atoms.", "Electrons between the atoms, as in an electride, count as an atom's unless the density has a maximum there.", "The values leave out spin–orbit coupling."], "caution": "The crystal's structure or ground state is in some doubt; see the notes after the results.", "structure": {"cell": {"a": 13.954, "b": 7.25, "c": 5.852, "beta": 90.26}, "sites": [["Ag", "2a", 0, 0, 0], ["Ag", "4f", 0.25, 0.25, 0.5], ["Ir", "2d", 0, 0.5, 0.5], ["I", "4i", 0.1859, 0, 0.1796], ["Cl", "4i", 0.3682, 0, 0.7382], ["Cl", "8j", 0.0751, 0.2713, 0.7179]], "relaxed_in": "r²SCAN+rVV10", "starting_structure": "a calculated one from the Alexandria database"}, "values": {"mean_charges_e": {"Ag": 0.58, "Ir": 1.17, "I": -0.13, "Cl": -0.44}, "mean_basin_volumes_Å3": {"Ag": 19.2, "Ir": 14.3, "I": 37.3, "Cl": 24.9}}, "ground_state": {"method": "r²SCAN+rVV10", "program": "our DFT code", "energy_above_hull_meV_per_atom": 30, "magnetic_order": "none"}, "notes_on_the_results": {"notes": ["The remaining notes are on the crystal's structure and ground state.", "In our runs, under 1% of the halogen-rich crystals that began from a measured structure were metals without moments. So the real crystal may distort, split its valences or take moments, and have a gap, though HSE06 seldom opened one in such a metal's own structure."]}, "run_times": {"this_property": ["Our DFT code, r²SCAN+rVV10 single point with Bader charges (12 atoms, 336 k-points): 25 s on 16 vCPUs (Intel Xeon)."]}}